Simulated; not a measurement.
{"formula": "Bi(HF)(BF4)2F", "space_group": "P2_1/m", "property": "effective masses", "method": {"name": "r²SCAN+rVV10 without spin–orbit coupling or phonons, as the bare bands' conductivity masses, averaged over each edge's carriers at 300 K", "program": "The DFT code and BoltzTraP2 26.3.1"}, "notes": ["The layers lie in the ab plane.", "A carrier's mass is the harmonic mean over directions.", "The distance to the next band is the least at one k-point, among the states within 0.1 eV of the edge.", "Spin–orbit coupling on its heavy atoms can change the masses markedly.", "Coordinates of k are in the reciprocal axes of the conventional cell.", "The remaining notes are on the crystal's structure and ground state.", "Without spin–orbit coupling, the gap in r²SCAN+rVV10 of a compound of Pb, Bi or Po can be far wider than the real one, as it is in PbTe and Bi₂Te₃.", "With spin–orbit coupling a gap in r²SCAN+rVV10 is usually too narrow, so it needn't be nearer the real one than the gap without."], "caution": "Some of these results are doubtful; see the notes after them.", "values": {"electron_mass_mₑ": 3.2, "electron_masses_by_direction_mₑ": {"along b": 1.2, "along [101]": 7.8, "at 15° from [10−1]": 40}, "electron_mass_within_layers_mₑ": 2.4, "electron_density_of_states_mass_mₑ": 6.3, "effective_density_of_conduction_states_at_300_K_per_cm3": 4e+20, "conduction_bottom_at": "Γ", "distance_to_the_next_conduction_band_eV": 0.12, "hole_mass_mₑ": 5.7, "hole_masses_by_direction_mₑ": {"at 19° from the normal to the bc plane": 4.0, "along b": 5.1, "at 19° from c": 13}, "hole_mass_within_layers_mₑ": 5.3, "hole_density_of_states_mass_mₑ": 7.3, "effective_density_of_valence_states_at_300_K_per_cm3": 4.9e+20, "valence_top_at": "zone-boundary point k = (0.5, 0, −0.5)", "distance_to_the_next_valence_band_eV": 0.14}, "structure": {"cell": {"a": 6.891, "b": 5.841, "c": 8.665, "beta": 111.12}, "sites": [["Bi", "2e", 0.2227, 0.25, 0.1532], ["B", "2e", 0.4234, 0.25, 0.8118], ["B", "2e", 0.751, 0.25, 0.5477], ["H", "2e", 0.929, 0.25, 0.3451], ["F", "2a", 0, 0, 0], ["F", "2e", 0.2652, 0.25, 0.8819], ["F", "2e", 0.3417, 0.25, 0.6447], ["F", "2e", 0.5785, 0.25, 0.4028], ["F", "2e", 0.9329, 0.25, 0.5097], ["F", "2e", 0.9212, 0.25, 0.23], ["F", "4f", 0.2469, 0.5546, 0.3573], ["F", "4f", 0.4497, 0.555, 0.1269]], "relaxed_in": "r²SCAN+rVV10", "starting_structure": "a guess, made by putting other elements into another crystal's structure, and relaxing or resizing it with learned potentials"}, "ground_state": {"method": "r²SCAN+rVV10", "program": "dft", "energy_above_hull_meV_per_atom": 0, "magnetic_order": "none"}, "notes_on_the_results": {"notes": ["The conduction band comes within 0.02 eV of its bottom at the zone-boundary point k = (0.5, 0, −0.5) too.", "With spin–orbit coupling the conduction bottom is at the zone-boundary point k = (0.5, 0, 0), so the electrons' masses may differ from these."], "on_the_method": {"known_error": "We have no test on bands as narrow as its electrons' and holes', whose masses depend strongly on the functional, and whose real carriers often hop as small polarons."}}, "run_times": {"this_property": ["r²SCAN+rVV10 single point with band energies, 6 runs (28 atoms, 36 k-points): from 8 s (bands at 1 k-point) to 56 s (bands at 320 k-points) on 16 vCPUs (Intel Xeon), summing to 2.6 min.", "BoltzTraP2, band interpolation and Boltzmann transport (28 atoms, 8 bands, 575 irreducible k-points): 6 s on 4 vCPUs (Intel Xeon).", "Together these used 42 vCPU-minutes."]}}